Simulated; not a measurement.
{"formula": "Li4Fe2SiO7", "space_group": "P-1", "property": "effective masses", "method": {"name": "r²SCAN+U without spin–orbit coupling or phonons, as the bare bands' conductivity masses, averaged over each edge's carriers at 300 K", "program": "The DFT code and BoltzTraP2 26.3.1"}, "notes": ["A carrier's mass is the harmonic mean over directions.", "The distance to the next band is the least at one k-point, among the states within 0.1 eV of the edge.", "The moments are held in their order, which a real crystal may have lost at 300 K. Another order, even of nearly the same energy, can halve or double a heavy mass.", "Values are capped at 50 mₑ. A heavier mass is only rough, and the interpolation's noise can make it far too light.", "These masses can depend strongly on the U, and with the same U two codes differed by a quarter in one of our tests. Real carriers in such a crystal may hop as small polarons, which are left out.", "The remaining notes are on the crystal's structure and ground state.", "In our tests on oxides, the gap in r²SCAN with a U missed measured ones by 0.5 eV on average, and was about as often too wide as too narrow.", "r²SCAN+U can choose the wrong magnetic order, or give one to a crystal that really has none."], "caution": "Some of these results are doubtful; see the notes after them.", "structure": {"cell": {"a": 4.913, "b": 4.985, "c": 5.039, "alpha": 95.19, "beta": 100.59, "gamma": 102.01}, "sites": [["Li", "2i", 0.1401, 0.2519, 0.549], ["Li", "2i", 0.4216, 0.8509, 0.7027], ["Fe", "2i", 0.3023, 0.5817, 0.1613], ["Si", "1a", 0, 0, 0], ["O", "1h", 0.5, 0.5, 0.5], ["O", "2i", 0.0616, 0.7, 0.8221], ["O", "2i", 0.1955, 0.9185, 0.308], ["O", "2i", 0.3307, 0.222, 0.9385]], "relaxed_in": "r²SCAN+U (U = 2.5 eV on Fe)", "starting_structure": "a calculated one from the Alexandria database"}, "values": {"electron_mass_mₑ": 8.0, "electron_masses_by_direction_mₑ": {"at 8° from a": 3.0, "at 16° from [111]": 26, "along [01−1]": "over 50"}, "electron_density_of_states_mass_mₑ": 9.7, "effective_density_of_conduction_states_at_300_K_per_cm3": 7.5e+20, "distance_to_the_next_conduction_band_of_its_spin_eV": 0.08, "hole_mass_mₑ": 2.4, "hole_masses_by_direction_mₑ": {"at 9° from [1−10]": 1.2, "at 5° from the normal to the ab plane": 2.5, "at 8° from [110]": 18}, "hole_density_of_states_mass_mₑ": 3.4, "effective_density_of_valence_states_at_300_K_per_cm3": 1.6e+20, "distance_to_the_next_valence_band_of_its_spin_eV": 0.13}, "ground_state": {"method": "r²SCAN+U", "program": "dft", "energy_above_hull_meV_per_atom": 68, "magnetic_order": "antiferromagnetic"}, "notes_on_the_results": {"notes": ["Electrons: 3.04 mₑ at 8° from a, 25.9 at 16° from [111] and 160 along [01−1], with a harmonic mean of 8.02. Their density-of-states mass, with all bands and valleys, is 9.66 mₑ. At the edge's own wavevector, the next band of its spin lies 0.18 eV higher. Among the states within 0.1 eV of the edge, that vertical distance falls to about 0.08 eV.", "The magnetic cell is twice as large as the crystal's primitive cell. That folds the bands, so the next band can be the same one, brought from another wavevector."], "on_the_method": {"known_error": "We have no test on magnets or on bands as narrow as its electrons', whose masses depend strongly on the functional and the U, and whose real carriers often hop as small polarons."}}, "run_times": {"this_property": ["r²SCAN+U single point with band energies, 5 runs (28 atoms, 180 k-points, spin-polarised): from 32 s (bands at 106 k-points) to 87 s (bands at 320 k-points) on 16 vCPUs (Intel Xeon), summing to 5.0 min.", "BoltzTraP2, band interpolation and Boltzmann transport (28 atoms, 14 bands, 630 irreducible k-points): 11 s on 4 vCPUs (Intel Xeon).", "Together these used 82 vCPU-minutes."]}}